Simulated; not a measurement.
{"material": "amorphous Ge₂₀Si₁₂As₅Se₆₃", "nominal_atomic_percent": {"As": 5.0, "Ge": 20.0, "Se": 63.0, "Si": 12.0}, "how_its_cells_were_made": "A learned potential (a NEP) cooled 6 melts of about 100 atoms (starting temperature 1200 K) at 0.7 K/ps, under 0.3 GPa, and another, PET-MAD, annealed them. VASP, in r²SCAN+rVV10 without spin, then relaxed each glass's atoms and volume at 0 K. The melts were cooled under a load, which was chosen to bring six trial glasses near their measured densities. So fast a quench leaves more disorder than a real glass has, and the composition may really crystallise or unmix.", "cell": "Number 1 of 6. One cell's values scatter about the glass's.", "atoms_in_the_cell": {"As": 4, "Ge": 20, "Se": 62, "Si": 12}, "structure": {"method": "A learned potential's quench, last relaxed in r²SCAN+rVV10 by our DFT code.", "cubic_cell_side_angstrom": 14.267, "positions_angstrom": {"As": [[13.68, 4.21, 11.45], [11.58, 2.0, 13.73], [12.32, 4.96, 4.29], [7.24, 6.24, 8.33]], "Ge": [[5.89, 1.01, 4.41], [10.19, 14.27, 13.12], [3.71, 8.02, 11.83], [1.0, 10.71, 11.93], [3.09, 6.65, 2.95], [1.88, 5.61, 9.36], [8.74, 1.35, 1.72], [6.41, 3.22, 7.32], [14.23, 3.5, 7.0], [3.73, 12.82, 9.92], [4.16, 4.13, 2.45], [11.19, 12.72, 2.32], [11.87, 5.28, 12.75], [0.17, 5.46, 1.09], [3.49, 13.52, 1.71], [6.86, 0.8, 12.78], [3.1, 11.06, 3.52], [11.96, 12.35, 6.53], [4.07, 13.82, 12.26], [6.79, 8.27, 13.36]], "Se": [[14.26, 12.86, 6.25], [8.1, 4.71, 6.67], [9.08, 7.47, 1.8], [2.18, 4.28, 7.43], [0.27, 12.96, 11.54], [7.31, 2.42, 0.2], [5.67, 13.23, 5.58], [0.63, 8.83, 6.82], [5.57, 4.62, 9.05], [5.98, 12.91, 13.33], [2.98, 4.61, 11.23], [5.02, 1.67, 11.6], [10.18, 3.61, 12.56], [10.91, 2.28, 1.75], [12.57, 5.15, 6.69], [0.93, 3.37, 0.15], [3.88, 10.48, 5.66], [11.18, 8.22, 8.18], [13.97, 10.29, 13.85], [13.59, 1.71, 8.42], [1.69, 9.09, 3.23], [6.41, 5.04, 2.71], [3.25, 7.72, 9.12], [2.35, 13.95, 13.93], [4.82, 1.18, 2.28], [12.22, 7.36, 3.93], [3.65, 6.79, 5.33], [9.03, 13.41, 0.82], [8.86, 5.84, 10.09], [9.15, 9.79, 10.5], [11.33, 10.38, 1.47], [11.64, 11.95, 8.84], [8.14, 10.14, 13.96], [11.29, 7.52, 12.12], [0.14, 2.19, 5.0], [7.32, 1.19, 8.08], [5.01, 7.97, 0.66], [8.23, 1.38, 4.04], [13.8, 5.83, 9.69], [11.63, 10.45, 5.14], [4.32, 4.32, 0.02], [11.16, 0.23, 5.88], [0.02, 9.13, 10.45], [5.94, 12.25, 9.17], [8.69, 0.46, 11.34], [8.73, 7.93, 5.46], [4.74, 11.51, 1.86], [2.18, 11.55, 8.57], [9.91, 4.75, 3.97], [11.13, 12.29, 12.3], [3.49, 0.48, 8.4], [7.55, 6.02, 13.37], [1.82, 13.05, 3.33], [8.53, 11.06, 7.08], [0.87, 5.67, 3.33], [3.33, 10.48, 12.08], [13.06, 13.71, 0.88], [4.82, 2.78, 5.6], [6.01, 8.71, 11.19], [8.19, 10.96, 3.4], [1.34, 6.88, 13.83], [12.13, 5.81, 0.81]], "Si": [[13.36, 0.69, 6.37], [5.55, 14.02, 7.77], [10.17, 10.25, 8.53], [2.48, 8.71, 5.41], [13.17, 12.37, 13.33], [1.28, 4.88, 12.72], [5.89, 5.81, 0.64], [9.2, 9.72, 1.69], [9.98, 6.99, 3.82], [10.11, 7.73, 10.16], [9.35, 10.12, 5.19], [1.6, 9.36, 8.85]]}}, "density": {"method": "The volume that VASP's r²SCAN+rVV10 gave after the learned potential's quench.", "known_error": "It was about 4% under the measured density in 32 chalcogenide glasses and films.", "g_per_cm3": 3.99}, "thermal_conductivity": {"method": "Calculated by the harmonic theory of Allen and Feldman, in r²SCAN+rVV10 without spin, by our plane-wave PAW DFT code. That relaxed the cell's atoms again at its volume, to 0.003 eV/Å, and found its force constants by perturbation theory, at 300 eV and Γ. They were interpolated to 4×4×4 wavevectors, with the long-ranged forces of the Born charges. A mode's diffusivity sums its couplings to the others by the heat flux, and we gave that sum's delta function a Gaussian's standard deviation of 0.45 meV, which is four spacings of the lower half of the modes. The modes have Bose–Einstein statistics, and the structure is frozen at every temperature. Anharmonicity, the long free paths of sound waves, any electrons' heat and a film's interfaces are left out.", "known_error": "It usually reads low, and it failed its check on changes. For about 35 chalcogenide glasses and films at room temperature, it gave a median of about 0.75 of the measured value, and 0.6 to 1.15 for eight in ten. Most bulk selenides read about 0.7, as did Ge₂Sb₂Te₅, the best-measured film, while one laboratory's films and two Te-rich glasses mostly read high. It followed the changes among bulk Ge–Ga–Se glasses, but among like tellurides it did worse than assuming none. Other temperatures are unchecked, and many such glasses soften or crystallise below 600 K.", "at_300_k_w_per_m_k": 0.158, "along_x_y_and_z_at_300_k_w_per_m_k": [0.142, 0.157, 0.177], "by_temperature_w_per_m_k": {"100 K": 0.14, "150 K": 0.15, "200 K": 0.155, "250 K": 0.157, "300 K": 0.158, "400 K": 0.16, "500 K": 0.161, "600 K": 0.161}}, "dielectric_response": {"method": "Perturbation theory in r²SCAN+rVV10 by our DFT code, on one shifted k-point, with the ions' part from the harmonic modes at Γ. One soft mode can dominate that part in a cell.", "known_error": "These weren't checked against measurements, and defect levels in a quenched cell's gap can inflate them. In 99 chalcogenide cells the electronic constant was a median 6% above that of a method in VASP, and the static one 9%.", "electronic_dielectric_constant": 6.24, "static_dielectric_constant": 8.83, "mean_born_charges_e": {"As": 1.13, "Ge": 2.3, "Se": -1.27, "Si": 2.33}}, "run_times": ["r²SCAN+rVV10 relaxation, perturbation theory with a field and Allen–Feldman sums in our DFT code (98 atoms): 910 s on 16 vCPUs (AMD EPYC)."]}